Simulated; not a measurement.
{"formula": "Ir2ZnIn2", "space_group": "C2/c", "property": "optical response and colour of a metal", "method": {"name": "r²SCAN", "program": "dft", "known_error": "In our tests on 21 metals, its reflectance near 633 nm missed the measured one by 4 percentage points in the median, but by 19 to 28 in copper, TiN and AuAl₂, and in an earlier test by 38 in VN."}, "notes": ["The spectrum is that of independent particles, without local fields or spin–orbit coupling. The free electrons' damping isn't calculated, but taken as 0.1 eV. The transitions between bands are smeared by 0.1 eV, and their lifetimes, which would smooth peaks and dips, are left out.", "A reflectance is a flat surface's at normal incidence, and the colour is that of its mirror reflection in daylight. They and ε are means over polarisations. The film is free-standing and has that mean ε, and the sunlight is AM1.5G. The sphere is far smaller than the wavelength, and a value for a range is a mean over photon energy.", "The lowest plasmon is taken as the first energy at which ε₁ rises through zero with an ε₂ under 2, or under 5 if that zero is sharp. The strongest peak of energy loss can lie far higher. Over 8 eV ε₁ often grazes zero, so the plasmon can be many eV wide, and another zero could have counted. Its energy hasn't been tested against measurement."], "caution": "The crystal's structure or ground state is in some doubt; see the notes after the results.", "values": {"unscreened_plasma_energy_of_free_electrons_eV": 3.15, "least_unscreened_plasma_energy_over_polarisations_eV": 2.43, "polarisation_of_plasmon_and_onset": "in the direction in which the crystal conducts best", "lowest_plasmon_eV": 13.67, "interband_onset_eV": null, "reflectance_percent": {"450 nm": 44, "550 nm": 50, "633 nm": 53, "650 nm": 54}, "permittivity_at_633_nm": {"ε1": -1.7, "ε2": 19}, "interband_ε2": {"0.5 eV": 59, "0.75 eV": 44, "1 eV": 34, "1.25 eV": 28, "1.5 eV": 25, "2 eV": 19, "3 eV": 12, "5 eV": 11}, "plasmonic_quality_−ε1/ε2_at_633_nm": 0.09, "colour_CIELAB": {"L*": 76, "a*": 1, "b*": 6, "C*": 7}, "sunlight_absorbed_by_an_opaque_piece_percent": 45, "daylight_through_a_10_nm_film_percent": 28, "width_of_hyperbolic_range_eV": 0.0, "absorption_of_a_small_sphere_in_water_um2_per_um3": {"400 to 700 nm": 16, "700 to 1350 nm": 5.4}, "mean_interband_ε2_from_800_to_2500_nm": 36}, "structure": {"cell": {"a": 9.862, "b": 5.17, "c": 7.384, "beta": 107.43}, "sites": [["Ir", "8f", 0.1312, 0.1554, 0.0118], ["Zn", "4e", 0, 0.1555, 0.25], ["In", "8f", 0.1466, 0.346, 0.65]], "relaxed_in": "r²SCAN", "starting_structure": "a calculated one from the Alexandria database"}, "ground_state": {"method": "r²SCAN", "program": "dft", "energy_above_hull_meV_per_atom": 104, "magnetic_order": "none"}, "notes_on_the_results": {"notes": ["The free electrons' plasma energy is 3.15 eV (3.5 nearly perpendicular to the ab plane, 3.4 along b and 2.4 at 9° from a). The plasmon is given for light polarised in the direction in which the crystal conducts best. That polarisation's ε₁ first rises through zero at 0.72 eV, but with an ε₂ of 55 that is too damped to count as a plasmon. The lowest zero that is sharp, or has little loss, is the plasmon at 13.67 eV.", "For light polarised in the direction in which the crystal conducts best, the ε₂ of the transitions between bands is already over 1 at 0.3 eV, the lowest energy that is looked at, so no onset is given. A clear window, in which it stays under 1 just above the plasmon, is looked for only where the plasmon lies under 5 eV.", "At 633 nm, by axis, ε is −7.4 + 24i at 30° from c, −0.24 + 22i along b and 2.6 + 12i at 13° from a. Depending on the polarisation, the reflectance runs from 42 to 63%, a contrast of 20 points by the unrounded values.", "The absorption of a small sphere of it in water has no strong, clear peak between 0.5 and 5 eV, but rises to 42 μm² per μm³ by 5 eV. The sphere's plasmon needs ε₁ near −3.5 and a small ε₂.", "From 0.73 eV to 3.69 eV, ε₁ is negative for one polarisation and positive for another, and that is the widest of several such stretches. But to count as hyperbolic it has to be larger in size than ε₂ in both, and no such range is 0.05 eV wide. Within that stretch it comes nearest at 2.26 eV, where ε is −6.4 + 17i at 30° from c and 3.7 + 9.8i at 12° from a.", "The remaining notes are on the crystal's structure and ground state.", "The crystal lies 104 meV per atom above another structure of this formula, one from Alexandria in space group Immm."]}, "run_times": {"this_property": ["r²SCAN single point with independent-particle optics (10 atoms, 400 k-points, 200-point k-mesh for the optics, 146 bands, k·p interpolation between the k-points): 86 s on 16 vCPUs (Intel Xeon)."]}}